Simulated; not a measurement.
{"formula": "Zr6AgTe2", "space_group": "P-62m", "property": "relaxed structure and formation energy", "method": {"name": "r²SCAN", "program": "dft", "known_error": "On compounds other than oxides and halides in our tests, it missed measured formation enthalpies by 0.06 eV per atom and volumes by 1.6% on average. Its competing phases and elements may have used any of our builds. Put on one zero, their energies agreed within 0.13 meV per atom in nine of ten, but about one magnetic run in fifty ended in another state."}, "notes": ["A learned potential took the relaxation's first steps, and DFT finished it. No distortion of lower symmetry was looked for, except any that an order of spins or orbitals brings, so the crystal may be unstable against one.", "The values with spin–orbit coupling rest on a further run, with no atom moved. All the others leave it out.", "The hull is built from a list of measured and predicted phases of these elements, in the same method. Most of those were relaxed by a learned potential and then loosely by DFT, which in a few left the potential's cell as it was.", "In our tests the cohesive energies of 22 transition metals missed by 0.4 eV per atom on average, and a compound carries its elements' errors in proportion.", "The states at the Fermi level are averaged over about 0.1 eV.", "A label such as Zr1 counts that element's sites, in the structure's order.", "The formation energy is relative to ω-Zr (lower in r²SCAN than its usual form), fcc Ag and trigonal Te.", "Our list of phases has no other structure of this formula, so none was compared."], "structure": {"cell": {"a": 7.731, "c": 3.873}, "sites": [["Zr", "3f", 0.4127, 0, 0], ["Zr", "3g", 0.7488, 0, 0.5], ["Ag", "1a", 0, 0, 0], ["Te", "2d", "1/3", "2/3", 0.5]], "relaxed_in": "r²SCAN", "before_relaxation": {"source": "a calculated one from the Open Quantum Materials Database", "space_group": "P-62m", "cell": {"a": 7.749, "c": 3.867}, "sites": [["Zr", "3f", 0.4112, 0, 0], ["Zr", "3g", 0.7466, 0, 0.5], ["Ag", "1a", 0, 0, 0], ["Te", "2d", "1/3", "2/3", 0.5]]}}, "values": {"formation_energy_eV_per_atom": -0.493, "energy_above_hull_meV_per_atom": 38, "cohesive_energy_eV_per_atom": 5.11, "band_gap_eV": 0.0, "states_at_fermi_level_per_eV_per_atom": 0.52, "unenhanced_sommerfeld_coefficient_mJ_per_K2_per_mol_of_atoms": 1.24, "density_g_per_cm3": 7.54, "volume_Å3_per_atom": 22.28, "magnetic_order": "none", "formation_energy_with_spin_orbit_eV_per_atom": -0.49, "band_gap_with_spin_orbit_eV": 0.0, "states_at_fermi_level_with_spin_orbit_per_eV_per_atom": 0.53, "dimensions_of_bonding": 3, "is_polar": false, "nearest_neighbours_Å": {"Zr–Ag": 2.74, "Zr–Te": 2.95}, "neighbours": {"Zr1": "4 Te at 3.03 Å, 1 Ag at 3.19 Å and 6 Zr (2 at 3.24 and 4 at 3.39 Å)", "Zr2": "2 Ag at 2.74 Å, 2 Te at 2.95 Å and 8 Zr (2 at 3.24, 2 at 3.36 and 4 at 3.39 Å)", "Ag": "9 Zr (6 at 2.74 and 3 at 3.19 Å)", "Te": "9 Zr (3 at 2.95 and 6 at 3.03 Å)"}, "shortest_distances_of_other_pairs_Å": {"Ag–Ag": 3.87}, "lowest_mixture_of_other_formulas": [{"formula": "Zr3Te", "space_group": "I-4", "share_of_atoms": 0.635, "formation_energy_eV_per_atom": -0.577, "structure_is_from": "the Materials Project"}, {"formula": "ZrAg", "space_group": "P4/nmm", "share_of_atoms": 0.222, "formation_energy_eV_per_atom": -0.123, "structure_is_from": "the Materials Project"}, {"formula": "Zr5Te4", "space_group": "I4/m", "share_of_atoms": 0.143, "formation_energy_eV_per_atom": -0.961, "structure_is_from": "the Materials Project"}], "energy_above_that_mixture_meV_per_atom": 38}, "notes_on_the_results": {"notes": ["Through its 4 Te, Zr1 shares edges with 8 Zr, and corners with 16 Zr (Zr–Te–Zr 69 to 140°). Through its 2 Te, Zr2 shares edges with 2 Zr, and corners with 12 Zr (Zr–Te–Zr 69 to 140°). That count leaves out Ag.", "No lower state came from starting with parallel spins. The first, coarse run had moments, which died in the relaxation."]}, "run_times": {"relaxation_and_ground_state": ["The learned potential PET-MAD, first guess at the structure, which DFT may not use (9 atoms): 14 s on 4 vCPUs (AMD EPYC).", "r²SCAN single point, 5 runs (9 atoms): from 13 s (225 k-points, light settings) to 22 s (637 k-points) on 4 vCPUs (AMD EPYC), summing to 87 s.", "r²SCAN relaxation, 2 runs (9 atoms, 250 k-points, spin-polarised, 6 steps): 18 to 21 s each on 16 vCPUs (AMD EPYC).", "r²SCAN single point with band energies (9 atoms, 250 k-points, bands at 128 k-points): 10 s on 16 vCPUs (AMD EPYC).", "r²SCAN single point with density of states (9 atoms, 128 k-points, 1,024-point k-mesh for the density of states): 19 s on 4 vCPUs (AMD EPYC).", "r²SCAN+SOC single point with density of states (9 atoms, 128 k-points, 1,024-point k-mesh for the density of states): 31 s on 16 vCPUs (AMD EPYC).", "Together these used 29 vCPU-minutes."]}}